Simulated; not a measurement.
{"formula": "C12H13BN8", "space_group": "P2_1", "property": "band gap", "method": {"name": "HSE06, without phonons or spin–orbit coupling, but for the values that name the coupling", "program": "dft", "known_error": "In our tests on crystals of molecules or rare-gas atoms, HSE06's gap was 2 to 4.6 eV narrower than our G₀W₀'s and 3.8 narrower than one measured band gap, though 0.3 above one edge of absorption."}, "notes": ["HSE06's band edges were sought on its k-mesh, at points where the ground state's bands lie at or near their edges, and where its own levels pointed to a narrower gap. So a place that symmetry doesn't fix is usually taken from those bands, and is only rough.", "Coordinates of k are in the reciprocal axes of the conventional cell."], "structure": {"cell": {"a": 6.997, "b": 9.891, "c": 9.122, "beta": 93.89}, "sites": [["C", "2a", -0.001, 0, 0.2165], ["C", "2a", 0.0265, 0.0257, 0.6062], ["C", "2a", 0.0769, 0.2923, 0.8154], ["C", "2a", 0.0691, 0.4382, 0.191], ["C", "2a", 0.1251, 0.9092, 0.6402], ["C", "2a", 0.1579, 0.9256, 0.2604], ["C", "2a", 0.3445, 0.6857, 0.0028], ["C", "2a", 0.3688, 0.6279, 0.542], ["C", "2a", 0.387, 0.2606, 0.4475], ["C", "2a", 0.4111, 0.0459, 0.9837], ["C", "2a", 0.4697, 0.2681, 0.5874], ["C", "2a", 0.4883, 0.0471, 0.851], ["H", "2a", -0.0176, 0.1089, 0.2174], ["H", "2a", 0.0387, 0.0974, 0.5185], ["H", "2a", 0.1543, 0.2001, 0.8415], ["H", "2a", 0.1466, 0.4266, 0.0933], ["H", "2a", 0.2359, 0.8627, 0.5807], ["H", "2a", 0.2354, 0.7538, 0.9563], ["H", "2a", 0.2618, 0.5564, 0.5718], ["H", "2a", 0.2966, 0.957, 0.3067], ["H", "2a", 0.2599, 0.3106, 0.401], ["H", "2a", 0.2895, -0.0071, 0.0215], ["H", "2a", 0.4272, 0.3231, 0.6821], ["H", "2a", 0.4464, -0.0054, 0.7507], ["H", "2a", 0.5003, 0.6511, 0.8136], ["B", "2a", 0.2324, 0.6647, 0.2695], ["N", "2a", 0.0656, 0.8553, 0.7683], ["N", "2a", 0.1002, 0.5435, 0.2862], ["N", "2a", 0.1092, 0.7915, 0.2399], ["N", "2a", 0.1487, 0.4152, 0.8306], ["N", "2a", 0.3594, 0.6361, 0.1395], ["N", "2a", 0.373, 0.6834, 0.4064], ["N", "2a", 0.483, 0.6338, 0.9274], ["N", "2a", 0.4898, 0.1724, 0.367]], "relaxed_in": "r²SCAN+rVV10", "starting_structure": "a measured one from the Crystallography Open Database"}, "values": {"band_gap_eV": 5.16, "gap_type": "indirect, but nearly direct", "valence_top_at": "near k = (0.17, 0, 0.44)", "conduction_bottom_at": "near k = (0.5, 0.17, 0)", "least_direct_gap_eV": 5.17, "least_direct_gap_at": "zone-boundary point k = (0.5, 0, −0.5)", "band_gap_with_spin_orbit_eV": 5.16}, "ground_state": {"method": "r²SCAN+rVV10", "program": "dft", "energy_above_hull_meV_per_atom": 185, "band_gap_eV": 4.27, "magnetic_order": "none"}, "notes_on_the_results": {"notes": ["Spin–orbit coupling doesn't change the gap in r²SCAN on this structure, and so is taken not to change HSE06's."]}, "run_times": {"this_property": ["HSE06 single point with band energies (68 atoms, 12 k-points, bands at 8 k-points): 78 s on 16 vCPUs (Intel Xeon).", "r²SCAN single point, 2 runs (68 atoms): 6 s (16 k-points) and 34 s (72 k-points) on 16 vCPUs (AMD EPYC).", "r²SCAN single point with band energies, 3 runs (68 atoms, 16 k-points): from 12 s (bands at 20 k-points) to 42 s (bands at 45 k-points) on 16 vCPUs, summing to 93 s.", "r²SCAN+SOC single point with band energies (68 atoms, 16 k-points, with a search for the band edges over many further k-points): 4.1 min on 16 vCPUs (Intel Xeon).", "Together these used 2.0 vCPU-hours.", "Of these, the runs added for a study of the band edges with spin–orbit coupling (methods run: r²SCAN, r²SCAN+SOC) used 1.7 vCPU-hours.", "A calculation may also rest on runs that weren't added for it."]}}